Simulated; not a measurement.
{"formula": "HfO2", "space_group": "Pca2_1", "property": "a dopant's or impurity's charge states, levels and formation energy", "of": {"defect": "Mo on Hf's site"}, "series": ["Guests on Hf's site in HfO2 (Pca2_1)", "Mo on Hf's site in different crystals"], "results": {"r²SCAN": {"method": {"name": "r²SCAN supercell at one k-point, searched from several starting structures in PBEsol, corrected for its size, and set against HSE06's band edges, with the energies of the states that are stable or nearly so from a larger supercell of 192 atoms", "program": "VASP 6.6.1 for the supercells and the alignment of the band edges, and our DFT code for the host's permittivities, gap in HSE06 and competing phases, with our own scripts for the search, the relaxations and the size correction", "known_error": "As it's run here, against 33 measured levels of 4d and 5d metals on a site (21 in Si or Ge), this method was 0.18 eV off on average, or 14% of the gap (35% at worst), and mostly too high, where guessing mid-gap is 26% off. Any that it didn't find in the gap (5) count as at its edge. That passed our mark. The tests of the method as it's run here weren't blind: the calculation, and our rules for which values count, were refined after results on those cases had been seen, though nothing was fitted to them. Formation energies were checked only for 8 interstitial 3d metals in Si, and were 0.43 eV (16%) from measured ones on average, and mostly too low.", "formation_energies": "They are VASP's, all lowered by 0.28 eV, which is our DFT code's difference from it on single points at a charge of 0, each with its own elements. That is because VASP's PAW files here are lighter. At a charge of −4 the shifted energy still lies about 0.16 eV below our DFT code's."}, "values": {"host_band_gap_in_HSE06_eV": 6.08, "stable_charges": [2, 1, 0, -1, -2, -3, -4], "transition_levels": [{"charges": "+2/+1", "above_valence_band_eV": 2.32, "below_conduction_band_eV": 3.77}, {"charges": "+1/0", "above_valence_band_eV": 2.61, "below_conduction_band_eV": 3.47}, {"charges": "0/-1", "above_valence_band_eV": 3.9, "below_conduction_band_eV": 2.18}, {"charges": "-1/-2", "above_valence_band_eV": 5.17, "below_conduction_band_eV": 0.91}, {"charges": "-2/-3", "above_valence_band_eV": 5.27, "below_conduction_band_eV": 0.81}, {"charges": "-3/-4", "above_valence_band_eV": 5.43, "below_conduction_band_eV": 0.66}], "formation_energy_with_fermi_level_at_valence_band_top_eV": {"+2": -4.12, "+1": -1.8, "0": 0.81, "-1": 4.72, "-2": 9.89, "-3": 15.17, "-4": 20.59}, "formation_energy_with_fermi_level_in_mid_gap_eV": 0.81, "growth_for_these_energies": {"favours_the_defect": "most", "chemical_potentials_from_elements_at_0_K_eV": {"Mo": 0.0, "Hf": -5.01}, "in_equilibrium_with": ["solid MoO₂ from the Materials Project"]}, "unpaired_electrons": {"+2": 0, "+1": 1, "0": 2, "-1": 3, "-2": 2, "-3": 1, "-4": 0}, "capture_of_a_carrier": {"charge_before": 1, "captures": "electron", "zero_phonon_line_eV": 3.47, "relaxation_energy_eV": 0.93, "mean_phonon_energy_meV": 77, "huang_rhys_factor": 12.1, "classical_barrier_to_nonradiative_capture_eV": 1.74, "emission_peak_if_radiative_eV": 2.54, "emission_width_at_300_K_eV": 0.66}}, "bader_charges": {"method": "Bader's partition of r²SCAN's density in our DFT code, on VASP's structures and spins, in units of e. They are usually much smaller than formal charges.", "by_the_cell's_charge": {"+2": {"guest": 2.87, "atom_that_it_replaces": 2.74, "nearest_neighbours": [{"element": "O", "count": 5, "mean_charge": -1.19, "in_the_perfect_crystal": -1.37}]}, "+1": {"guest": 2.62, "atom_that_it_replaces": 2.74, "nearest_neighbours": [{"element": "O", "count": 7, "mean_charge": -1.27, "in_the_perfect_crystal": -1.37}]}, "0": {"guest": 2.32, "atom_that_it_replaces": 2.74, "nearest_neighbours": [{"element": "O", "count": 7, "mean_charge": -1.31, "in_the_perfect_crystal": -1.37}]}, "−1": {"guest": 1.94, "atom_that_it_replaces": 2.74, "nearest_neighbours": [{"element": "O", "count": 6, "mean_charge": -1.34, "in_the_perfect_crystal": -1.37}]}, "−2": {"guest": 1.56, "atom_that_it_replaces": 2.74, "nearest_neighbours": [{"element": "O", "count": 6, "mean_charge": -1.34, "in_the_perfect_crystal": -1.37}]}, "−3": {"guest": 1.17, "atom_that_it_replaces": 2.74, "nearest_neighbours": [{"element": "O", "count": 6, "mean_charge": -1.34, "in_the_perfect_crystal": -1.37}]}, "−4": {"guest": 0.85, "atom_that_it_replaces": 2.74, "nearest_neighbours": [{"element": "O", "count": 6, "mean_charge": -1.34, "in_the_perfect_crystal": -1.37}]}}}, "second_code": {"method": "Our DFT code repeated the stable states in r²SCAN as single points on VASP's structures and spins, with its own PAW files and its own energies of the elements. It then searched each for a lower electronic state, with the spin free and the atoms held. The structures, the band edges, any change in a larger supercell and any hydrogen-like estimate are taken from the first calculation, so those aren't checked.", "levels_above_valence_band": {"(+2/+1)": {"VASP_eV": 2.32, "dft_eV": 2.33, "difference_as_percent_of_the_gap": 0.3}, "(+1/0)": {"VASP_eV": 2.61, "dft_eV": 2.68, "difference_as_percent_of_the_gap": 1.1}, "(0/−1)": {"VASP_eV": 3.9, "dft_eV": 3.98, "difference_as_percent_of_the_gap": 1.3}, "(−1/−2)": {"VASP_eV": 5.17, "dft_eV": 5.2, "difference_as_percent_of_the_gap": 0.5}, "(−2/−3)": {"VASP_eV": 5.27, "dft_eV": 5.29, "difference_as_percent_of_the_gap": 0.2}, "(−3/−4)": {"VASP_eV": 5.43, "dft_eV": 5.47, "difference_as_percent_of_the_gap": 0.8}}, "formation_energy_from_the_elements_in_mid_gap": {"VASP_eV": 6.11, "dft_eV": 5.82, "difference_as_percent": -4.7}, "search_by_charge": {"+2": "It found no state more than 0.05 eV lower.", "+1": "It found no state more than 0.05 eV lower.", "0": "It found no state more than 0.05 eV lower.", "−1": "It found no state more than 0.05 eV lower.", "−2": "It found no state more than 0.05 eV lower.", "−3": "It found no state more than 0.05 eV lower.", "−4": "It found no state more than 0.05 eV lower."}}, "g0w0": {"method": "Our DFT code ran G₀W₀ from r²SCAN, without spin–orbit coupling, on the host's own cell, with a k-mesh of 3×3×3, and on the defect's closed shells, with the supercell's 96 sites and one k-point. A closed shell's quasiparticle gives the level with the atoms held, and our own code corrects that for the cell's size, taking its charge as a point. VASP's energy of the relaxation that follows is added where an electron leaves, and subtracted where one arrives. A level that takes several electrons at once is the mean of its steps. These levels weren't converged in the cell's size or checked against measurements, and a d or f level can depend strongly on the functional from which G₀W₀ starts.", "host's_gap_eV": 6.45, "levels": {"(+2/+1)": {"r²SCAN's_level_as_percent_of_HSE06's_gap": 38, "G₀W₀'s_level_above_its_valence_band_eV": 2.26, "as_percent_of_its_gap": 35, "steps": [{"from_charge": 2, "to_charge": 1, "G₀W₀'s_level_with_the_atoms_held_eV": 3.15, "r²SCAN's_relaxation_energy_eV": 0.84, "change_in_a_larger_supercell_eV": -0.05}]}, "(−3/−4)": {"r²SCAN's_level_as_percent_of_HSE06's_gap": 89, "G₀W₀'s_level_above_its_valence_band_eV": 5.59, "as_percent_of_its_gap": 87, "steps": [{"from_charge": -4, "to_charge": -3, "G₀W₀'s_level_with_the_atoms_held_eV": 4.77, "r²SCAN's_relaxation_energy_eV": 0.84, "change_in_a_larger_supercell_eV": -0.03}]}}}}, "HSE06": {"method": {"name": "HSE06 supercell at one k-point, with the atoms relaxed from where r²SCAN left them after a search in PBEsol, and corrected for its size, with r²SCAN's changes of energy in a larger supercell of 192 atoms", "program": "Our DFT code, after the semilocal runs in VASP 6.6.1, with our own scripts for the search, the relaxations and the size correction", "known_error": "As it's run here, against 33 measured levels of 4d and 5d metals on a site (21 in Si or Ge), this method was 0.12 eV off on average, or 10% of the gap (32% at worst), and mostly too high, where guessing mid-gap is 26% off. Any that it didn't find in the gap (6) count as at its edge. That passed our mark. The tests of the method as it's run here weren't blind: the calculation, and our rules for which values count, were refined after results on those cases had been seen, though nothing was fitted to them."}, "values": {"host_band_gap_eV": 6.09, "stable_charges": [2, 1, 0, -1, -2, -3, -4], "transition_levels": [{"charges": "+2/+1", "above_valence_band_eV": 2.14, "below_conduction_band_eV": 3.95}, {"charges": "+1/0", "above_valence_band_eV": 2.55, "below_conduction_band_eV": 3.54}, {"charges": "0/-1", "above_valence_band_eV": 3.95, "below_conduction_band_eV": 2.14}, {"charges": "-1/-2", "above_valence_band_eV": 5.38, "below_conduction_band_eV": 0.71}, {"charges": "-2/-3", "above_valence_band_eV": 5.45, "below_conduction_band_eV": 0.65}, {"charges": "-3/-4", "above_valence_band_eV": 5.56, "below_conduction_band_eV": 0.54}]}}, "DD-RSH-CAM": {"method": {"name": "DD-RSH-CAM supercell at one k-point, with the atoms relaxed from where r²SCAN left them after a search in PBEsol, and corrected for its size, with r²SCAN's changes of energy in a larger supercell of 192 atoms", "program": "Our DFT code, after the semilocal runs in VASP 6.6.1, with our own scripts for the search, the relaxations and the size correction", "known_error": "As it's run here, against 31 measured levels of 4d and 5d metals on a site (21 in Si or Ge), this method was 0.17 eV off on average, or 13% of the gap (32% at worst), and mostly too high, where guessing mid-gap is 25% off. Any that it didn't find in the gap (6) count as at its edge. That passed our mark. It gave no value for 2 more. The tests of the method as it's run here weren't blind: the calculation, and our rules for which values count, were refined after results on those cases had been seen, though nothing was fitted to them."}, "values": {"host_band_gap_eV": 7.12, "stable_charges": [2, 1, 0, -1, -2, -3, -4], "transition_levels": [{"charges": "+2/+1", "above_valence_band_eV": 2.63, "below_conduction_band_eV": 4.49}, {"charges": "+1/0", "above_valence_band_eV": 2.96, "below_conduction_band_eV": 4.16}, {"charges": "0/-1", "above_valence_band_eV": 4.42, "below_conduction_band_eV": 2.7}, {"charges": "-1/-2", "above_valence_band_eV": 6.21, "below_conduction_band_eV": 0.91}, {"charges": "-2/-3", "above_valence_band_eV": 6.29, "below_conduction_band_eV": 0.84}, {"charges": "-3/-4", "above_valence_band_eV": 6.29, "below_conduction_band_eV": 0.83}], "capture_of_a_carrier": {"charge_before": 1, "captures": "electron", "zero_phonon_line_eV": 4.16, "relaxation_energy_eV": 1.08, "mean_phonon_energy_meV": 81, "huang_rhys_factor": 13.3, "classical_barrier_to_nonradiative_capture_eV": 2.2, "emission_peak_if_radiative_eV": 3.08, "emission_width_at_300_K_eV": 0.73}}}}, "formation_energy_from_the_elements_in_mid_gap": {"about": "The guest comes from its element at 0 K, and any atom that it replaces returns to its own, so no compound limits their chemical potentials. The Fermi level is in the middle of HSE06's gap, and each method has its own lowest charge there. The elements have r²SCAN's structures and magnetic orders in each method, but for weak moments and moves worth under 0.05 eV, and any change that r²SCAN found in a larger supercell is added in each. Unless it's noted otherwise, the r²SCAN and rev-vdW-DF2 values are VASP's, shifted by our DFT code's difference from it on single points in r²SCAN. The HSE06 value comes from the same code and supercells as its levels, with no dispersion forces. The rev-vdW-DF2 value comes from single points in VASP on r²SCAN's structures and spins, at each charge within 0.5 eV of the lowest in r²SCAN. HSE06's and rev-vdW-DF2's formation energies haven't been checked against measurements. HSE06's value rests on elemental Hf and Mo, and a hybrid is poorly suited to a metal with partly filled d bands. The shift of VASP's values is 0.28 eV downwards.", "r²SCAN": {"program": "VASP, shifted towards our DFT code", "charge": 0, "energy_eV": 5.82}, "HSE06": {"program": "our DFT code", "charge": 0, "energy_eV": 5.7, "by_charge_with_fermi_level_at_valence_band_top_eV": {"+2": 1.0, "+1": 3.15, "0": 5.7, "−1": 9.65, "−2": 15.04, "−3": 20.48, "−4": 26.04}}, "rev-vdW-DF2": {"program": "VASP, shifted towards our DFT code", "charge": 0, "energy_eV": 5.85}, "agreement": {"on_the_sign": "they agree", "spread_eV": 0.15, "spread_as_percent_of_the_mean_size": 3}}, "explaining_quantities": {"about": "These are for the first supercell, and the charges that came out stable, except those whose energy is only an estimate. Each functional relaxes from the last one's structure, and stops once it's predicted to gain under 8 meV more (16 in r²SCAN, after its first step), so distances may be a few hundredths of an Å off its own minimum, or still the last one's. One k-point can split bonds that should be equal, by as much as 6% for a soft centre in a narrow gap, and so a splitting of that size doesn't show a real distortion. A guest's move off its site may be false too. Orbitals are Kohn–Sham ones at the supercell's one k-point, which misses the band edges, and count from that functional's own valence-band top with no correction for the cell's charge, so they aren't transition levels. The nearest atoms needn't all be bonded.", "host_band_edges_on_r²SCAN's_structure_with_the_mean_potentials_aligned": {"r²SCAN": {"valence_band_top_eV": 0.0, "conduction_band_bottom_eV": 4.9}, "HSE06": {"valence_band_top_eV": -0.73, "conduction_band_bottom_eV": 5.36}}, "host_static_permittivity_in_r²SCAN_principal_values": [19.2, 22.0, 23.7], "r²SCAN": {"moments_and_shares": "within VASP's atomic spheres", "nearest_atoms_of_the_replaced_atom_Å": {"O": [2.03, 2.11, 2.13, 2.13, 2.14, 2.23, 2.26]}, "by_charge": {"+2": {"no_atom_moved_in_this_functional": true, "nearest_atoms_Å": {"O": [1.8, 1.95, 1.96, 1.99, 2.03, 2.22, 2.22]}, "guest_off_its_site_Å": 0.02, "largest_move_of_a_host_atom_Å": 0.25, "the_cell's_moment_μB": 0, "highest_filled_orbital": {"eV": -0.12, "percent_on_the_guest": 0}, "lowest_empty_orbital": {"eV": 2.1, "percent_on_the_guest": 71}}, "+1": {"no_atom_moved_in_this_functional": true, "nearest_atoms_Å": {"O": [1.92, 1.98, 2.01, 2.04, 2.07, 2.22, 2.23]}, "guest_off_its_site_Å": 0.04, "largest_move_of_a_host_atom_Å": 0.14, "the_cell's_moment_μB": 1, "moment_on_the_guest_μB": 0.86, "highest_filled_orbital": {"eV": 1.64, "percent_on_the_guest": 70}, "lowest_empty_orbital": {"eV": 2.24, "percent_on_the_guest": 73}}, "0": {"nearest_atoms_Å": {"O": [2.04, 2.05, 2.09, 2.1, 2.13, 2.18, 2.28]}, "guest_off_its_site_Å": 0.05, "largest_move_of_a_host_atom_Å": 0.07, "the_cell's_moment_μB": 2, "moment_on_the_guest_μB": 1.7, "highest_filled_orbital": {"eV": 1.8, "percent_on_the_guest": 74}, "lowest_empty_orbital": {"eV": 3.7, "percent_on_the_guest": 71}}, "-1": {"nearest_atoms_Å": {"O": [2.07, 2.11, 2.11, 2.16, 2.16, 2.32, 2.68]}, "guest_off_its_site_Å": 0.23, "largest_move_of_a_host_atom_Å": 0.2, "the_cell's_moment_μB": 3, "moment_on_the_guest_μB": 2.52, "highest_filled_orbital": {"eV": 2.7, "percent_on_the_guest": 77}, "lowest_empty_orbital": {"eV": 4.8, "percent_on_the_guest": 40}}, "-2": {"nearest_atoms_Å": {"O": [2.09, 2.13, 2.14, 2.22, 2.24, 2.26], "Hf": [2.89]}, "guest_off_its_site_Å": 0.45, "largest_move_of_a_host_atom_Å": 0.35, "the_cell's_moment_μB": 2, "moment_on_the_guest_μB": 1.82, "highest_filled_orbital": {"eV": 3.46, "percent_on_the_guest": 59}, "lowest_empty_orbital": {"eV": 4.83, "percent_on_the_guest": 43}}, "-3": {"nearest_atoms_Å": {"O": [2.08, 2.13, 2.16, 2.19, 2.35, 2.43], "Hf": [2.85]}, "guest_off_its_site_Å": 0.63, "largest_move_of_a_host_atom_Å": 0.55, "the_cell's_moment_μB": 1, "moment_on_the_guest_μB": 0.98, "highest_filled_orbital": {"eV": 3.38, "percent_on_the_guest": 63}, "lowest_empty_orbital": {"eV": 4.61, "percent_on_the_guest": 62}}, "-4": {"nearest_atoms_Å": {"O": [2.12, 2.14, 2.18, 2.3, 2.34, 2.52], "Hf": [2.74]}, "guest_off_its_site_Å": 0.7, "largest_move_of_a_host_atom_Å": 0.62, "the_cell's_moment_μB": 0, "highest_filled_orbital": {"eV": 3.71, "percent_on_the_guest": 71}, "lowest_empty_orbital": {"eV": 5.03, "percent_on_the_guest": 5}}}}, "HSE06": {"moments_and_shares": "Hirshfeld's and Voronoi's, in our DFT code", "nearest_atoms_of_the_replaced_atom_Å": {"O": [2.03, 2.11, 2.13, 2.13, 2.14, 2.23, 2.25]}, "by_charge": {"+2": {"nearest_atoms_Å": {"O": [1.77, 1.92, 1.93, 1.98, 2.02, 2.19, 2.2]}, "guest_off_its_site_Å": 0.03, "largest_move_of_a_host_atom_Å": 0.28, "the_cell's_moment_μB": 0, "highest_filled_orbital": {"eV": -0.11, "percent_on_the_guest": 0}, "lowest_empty_orbital": {"eV": 3.35, "percent_on_the_guest": 59}}, "+1": {"nearest_atoms_Å": {"O": [1.9, 1.96, 1.99, 2.02, 2.05, 2.21, 2.21]}, "guest_off_its_site_Å": 0.04, "largest_move_of_a_host_atom_Å": 0.16, "the_cell's_moment_μB": 1, "moment_on_the_guest_μB": 0.8, "highest_filled_orbital": {"eV": 1.55, "percent_on_the_guest": 57}, "lowest_empty_orbital": {"eV": 3.61, "percent_on_the_guest": 61}}, "0": {"nearest_atoms_Å": {"O": [2.03, 2.03, 2.07, 2.08, 2.11, 2.16, 2.26]}, "guest_off_its_site_Å": 0.05, "largest_move_of_a_host_atom_Å": 0.09, "the_cell's_moment_μB": 2, "moment_on_the_guest_μB": 1.62, "highest_filled_orbital": {"eV": 1.82, "percent_on_the_guest": 62}, "lowest_empty_orbital": {"eV": 5.18, "percent_on_the_guest": 57}}, "-1": {"nearest_atoms_Å": {"O": [2.05, 2.09, 2.1, 2.13, 2.14, 2.31, 2.67]}, "guest_off_its_site_Å": 0.24, "largest_move_of_a_host_atom_Å": 0.19, "the_cell's_moment_μB": 3, "moment_on_the_guest_μB": 2.42, "highest_filled_orbital": {"eV": 2.81, "percent_on_the_guest": 66}, "lowest_empty_orbital": {"eV": 6.04, "percent_on_the_guest": 20}}, "-2": {"nearest_atoms_Å": {"O": [2.08, 2.12, 2.12, 2.2, 2.23, 2.25], "Hf": [2.89]}, "guest_off_its_site_Å": 0.45, "largest_move_of_a_host_atom_Å": 0.35, "the_cell's_moment_μB": 2, "moment_on_the_guest_μB": 1.74, "highest_filled_orbital": {"eV": 4.0, "percent_on_the_guest": 49}, "lowest_empty_orbital": {"eV": 6.13, "percent_on_the_guest": 14}}, "-3": {"nearest_atoms_Å": {"O": [2.07, 2.12, 2.14, 2.19, 2.35, 2.41], "Hf": [2.85]}, "guest_off_its_site_Å": 0.62, "largest_move_of_a_host_atom_Å": 0.56, "the_cell's_moment_μB": 1, "moment_on_the_guest_μB": 0.93, "highest_filled_orbital": {"eV": 3.87, "percent_on_the_guest": 55}, "lowest_empty_orbital": {"eV": 6.01, "percent_on_the_guest": 36}}, "-4": {"nearest_atoms_Å": {"O": [2.1, 2.12, 2.17, 2.29, 2.33, 2.52], "Hf": [2.72]}, "guest_off_its_site_Å": 0.71, "largest_move_of_a_host_atom_Å": 0.62, "the_cell's_moment_μB": 0, "highest_filled_orbital": {"eV": 4.06, "percent_on_the_guest": 59}, "lowest_empty_orbital": {"eV": 6.21, "percent_on_the_guest": 2}}}}, "DD-RSH-CAM": {"moments_and_shares": "Hirshfeld's and Voronoi's, in our DFT code", "nearest_atoms_of_the_replaced_atom_Å": {"O": [2.03, 2.11, 2.12, 2.13, 2.14, 2.23, 2.27]}, "by_charge": {"+2": {"nearest_atoms_Å": {"O": [1.76, 1.91, 1.92, 1.97, 2.04, 2.21, 2.22]}, "guest_off_its_site_Å": 0.03, "largest_move_of_a_host_atom_Å": 0.29, "the_cell's_moment_μB": 0, "highest_filled_orbital": {"eV": -0.11, "percent_on_the_guest": 0}, "lowest_empty_orbital": {"eV": 4.37, "percent_on_the_guest": 59}}, "+1": {"nearest_atoms_Å": {"O": [1.89, 1.95, 1.98, 2.02, 2.05, 2.21, 2.22]}, "guest_off_its_site_Å": 0.03, "largest_move_of_a_host_atom_Å": 0.17, "the_cell's_moment_μB": 1, "moment_on_the_guest_μB": 0.82, "highest_filled_orbital": {"eV": 1.35, "percent_on_the_guest": 55}, "lowest_empty_orbital": {"eV": 4.55, "percent_on_the_guest": 62}}, "0": {"nearest_atoms_Å": {"O": [2.02, 2.02, 2.06, 2.08, 2.11, 2.16, 2.28]}, "guest_off_its_site_Å": 0.05, "largest_move_of_a_host_atom_Å": 0.09, "the_cell's_moment_μB": 2, "moment_on_the_guest_μB": 1.65, "highest_filled_orbital": {"eV": 1.64, "percent_on_the_guest": 60}, "lowest_empty_orbital": {"eV": 6.24, "percent_on_the_guest": 57}}, "-1": {"nearest_atoms_Å": {"O": [2.05, 2.09, 2.1, 2.13, 2.14, 2.31, 2.7]}, "guest_off_its_site_Å": 0.24, "largest_move_of_a_host_atom_Å": 0.2, "the_cell's_moment_μB": 3, "moment_on_the_guest_μB": 2.46, "highest_filled_orbital": {"eV": 2.72, "percent_on_the_guest": 66}, "lowest_empty_orbital": {"eV": 7.13, "percent_on_the_guest": 12}}, "-2": {"nearest_atoms_Å": {"O": [2.08, 2.12, 2.12, 2.21, 2.22, 2.25], "Hf": [2.91]}, "guest_off_its_site_Å": 0.44, "largest_move_of_a_host_atom_Å": 0.34, "the_cell's_moment_μB": 2, "moment_on_the_guest_μB": 1.82, "highest_filled_orbital": {"eV": 4.44, "percent_on_the_guest": 48}, "lowest_empty_orbital": {"eV": 7.19, "percent_on_the_guest": 7}}, "-3": {"nearest_atoms_Å": {"O": [2.08, 2.12, 2.15, 2.19, 2.35, 2.43], "Hf": [2.86]}, "guest_off_its_site_Å": 0.61, "largest_move_of_a_host_atom_Å": 0.55, "the_cell's_moment_μB": 1, "moment_on_the_guest_μB": 1.01, "highest_filled_orbital": {"eV": 4.25, "percent_on_the_guest": 56}, "lowest_empty_orbital": {"eV": 7.12, "percent_on_the_guest": 25}}, "-4": {"nearest_atoms_Å": {"O": [2.1, 2.12, 2.17, 2.3, 2.34, 2.55], "Hf": [2.73]}, "guest_off_its_site_Å": 0.71, "largest_move_of_a_host_atom_Å": 0.62, "the_cell's_moment_μB": 0, "highest_filled_orbital": {"eV": 4.29, "percent_on_the_guest": 60}, "lowest_empty_orbital": {"eV": 7.25, "percent_on_the_guest": 2}}}}}, "structure": {"host": {"relaxed_in": "r²SCAN", "relaxed_by": "our DFT code", "cell": {"a": 5.246, "b": 5.03, "c": 5.059}, "sites": [["Hf", "4a", 0.0325, 0.2329, 0], ["O", "4a", 0.1329, 0.4299, 0.3604], ["O", "4a", 0.2322, 0.9611, 0.75]], "starting_structure": "a calculated one from the Materials Project"}, "defect_in_r²SCAN": {"supercell_vectors_Å": [[10.492, 0.0, 0.0], [5.246, -10.06, 0.0], [5.246, 0.0, -10.118]], "the_16_nearest_atoms_from_the_guest_by_charge_Å": {"+2": [["O", -0.81, 1.47, -0.63], ["O", 0.9, -1.26, -1.19], ["O", -1.25, -0.94, 1.19], ["O", 0.47, 0.96, 1.68], ["O", 1.7, 0.93, -0.61], ["O", -1.59, -0.94, -1.23], ["O", 1.26, -1.33, 1.24], ["O", -2.11, 1.71, 1.83], ["Hf", 2.28, 0.02, -2.52], ["O", 0.53, 1.01, -3.21], ["Hf", 2.3, -0.01, 2.54], ["Hf", -0.33, -2.35, 2.54], ["Hf", -0.38, -2.36, -2.53], ["O", -0.9, -3.33, -0.73], ["Hf", -2.64, -2.36, 0.0], ["Hf", 2.66, -2.39, 0.05]], "+1": [["O", -0.89, 1.54, -0.71], ["O", 0.46, 0.92, 1.69], ["O", 0.93, -1.29, -1.22], ["O", 1.67, 0.95, -0.68], ["O", -1.35, -0.96, 1.24], ["O", 1.21, -1.38, 1.25], ["O", -1.59, -0.96, -1.23], ["O", -2.13, 1.68, 1.82], ["Hf", 2.26, -0.01, -2.53], ["Hf", 2.27, -0.04, 2.53], ["O", 0.52, 0.99, -3.25], ["Hf", -0.37, -2.36, 2.53], ["Hf", -0.38, -2.38, -2.52], ["Hf", -2.64, -2.36, 0.01], ["Hf", 2.62, -2.39, 0.03], ["O", -0.91, -3.36, -0.72]], "0": [["O", -0.92, 1.67, -0.74], ["O", 0.51, 1.02, 1.71], ["O", 1.0, -1.32, -1.27], ["O", -1.42, -0.95, 1.22], ["O", 1.69, 1.03, -0.78], ["O", 1.19, -1.35, 1.23], ["O", -1.6, -0.96, -1.3], ["O", -2.13, 1.72, 1.8], ["Hf", 2.25, 0.01, 2.5], ["Hf", 2.24, 0.03, -2.55], ["Hf", -0.38, -2.32, 2.5], ["Hf", -0.37, -2.32, -2.55], ["Hf", 2.59, -2.33, -0.03], ["O", 0.51, 1.03, -3.31], ["Hf", -2.65, -2.32, -0.03], ["O", -0.91, -3.33, -0.75]], "-1": [["O", 0.39, 0.93, 1.81], ["O", -1.02, 1.62, -0.89], ["O", 1.64, 0.96, -0.93], ["O", 1.11, -1.46, 1.13], ["O", -1.54, -1.07, 1.08], ["O", 0.95, -1.51, -1.48], ["O", -1.84, -1.2, -1.53], ["Hf", 2.16, -0.08, 2.39], ["O", -2.23, 1.62, 1.66], ["Hf", -0.49, -2.41, 2.34], ["Hf", 2.12, -0.09, -2.69], ["Hf", 2.47, -2.41, -0.19], ["Hf", -0.5, 2.64, 2.39], ["O", 0.4, 0.93, -3.46], ["Hf", 2.49, 2.62, -0.17], ["Hf", -0.49, -2.4, -2.67]], "-2": [["O", 0.07, 0.9, 1.89], ["O", 1.4, 1.07, -1.19], ["O", 0.85, -1.63, 1.08], ["O", -1.19, 1.63, -0.93], ["O", 0.7, -1.45, -1.55], ["O", -1.73, -1.08, 0.98], ["Hf", 1.86, -0.08, 2.22], ["O", -2.11, -1.24, -1.66], ["Hf", 2.24, -2.39, -0.28], ["O", -2.48, 1.64, 1.59], ["Hf", -0.72, -2.43, 2.26], ["Hf", 1.88, -0.09, -2.83], ["Hf", 2.26, 2.61, -0.26], ["O", 2.79, 1.62, 1.55], ["Hf", -0.74, 2.65, 2.33], ["Hf", -0.72, -2.39, -2.76]], "-3": [["O", 1.15, 0.93, -1.47], ["O", -0.09, 0.57, 2.05], ["O", 0.74, -1.75, 1.02], ["O", -1.36, 1.42, -0.97], ["O", 0.59, -1.63, -1.59], ["O", -1.86, -1.25, 0.95], ["Hf", 1.76, -0.29, 2.23], ["Hf", 1.97, 2.19, -0.14], ["O", -2.23, -1.44, -1.7], ["Hf", 2.09, -2.59, -0.32], ["O", -2.6, 1.44, 1.56], ["Hf", -0.83, 2.41, 2.28], ["Hf", 1.76, -0.33, -2.92], ["O", 2.66, 1.46, 1.71], ["Hf", -0.83, -2.6, 2.21], ["Hf", -0.75, 2.28, -2.71]], "-4": [["O", 1.01, 1.06, -1.53], ["O", 0.62, -1.76, 1.05], ["O", -0.22, 0.64, 2.07], ["O", -1.47, 1.5, -0.95], ["O", 0.47, -1.59, -1.65], ["O", -1.99, -1.22, 0.96], ["Hf", 1.62, -0.21, 2.2], ["Hf", 1.88, 2.21, -0.12], ["Hf", 1.96, -2.43, -0.33], ["O", -2.34, -1.38, -1.71], ["Hf", 1.64, -0.26, -2.93], ["O", 2.56, 1.53, 1.74], ["O", -2.71, 1.5, 1.56], ["Hf", -0.95, 2.47, 2.27], ["Hf", -0.95, -2.55, 2.21], ["Hf", -0.83, 2.31, -2.68]]}}}, "notes": {"on all the methods": ["Charges from +2 to −4 were calculated, in a supercell of 96 atoms whose images lie 10.5 Å apart. There, at one mean-value k-point, away from Γ, VASP relaxed 125 defect structures with PBEsol, and then, with r²SCAN, the best at each charge that the defect held. A relaxation stops, often at its first step in the second functional, once it is predicted to gain under 4 meV more in the first or 8 meV in the second (16 after its first step), and that gain is counted. One that runs out of steps may have up to 50 meV left. The size correction (after Kumagai and Oba) uses a static permittivity of 19 to 24 by axis. Of the structures in PBEsol, 52 began from random distortions, at charges of +2, +1, 0, −1, −2, −3 and −4. Where PBEsol left other forms near the best there, the lowest few were relaxed in r²SCAN too. Last, twelve in PBEsol began from the best structure of a nearby charge. That stage found no clearly lower state that is counted. Since the first supercell's size can decide between close structures, one more of them, at a charge of −3, was relaxed in r²SCAN in a larger one too. No clearly lower state came of that.", "Only the nearest neighbours are listed, so longer bonds may be left out.", "Every value leaves out spin–orbit coupling, which in r²SCAN narrows the host's gap by 0.05 eV (1%).", "The host was relaxed with its symmetry kept. On a coarser k-mesh that both codes took, VASP's gap with the supercell's PAW files differs from our DFT code's in HSE06 by −0.092 eV (−1.5%), and in DD-RSH-CAM by −0.169 eV (−2.4%). The conduction-band bottom is set by our DFT code's gap, so depths below it from VASP's cells would change by as much against VASP's own.", "DD-RSH-CAM's share of exact exchange comes from the electronic permittivity in r²SCAN, and wasn't made self-consistent. Fitted to the screening in the random-phase approximation on r²SCAN's bands, its inverse range is 1.53 Å⁻¹.", "The search can still miss a lower structure. In 91 settled defects of a random sample, twelve further random starting structures at each charge that they held lowered the least energy at some Fermi level by over 0.1 eV in 11, in r²SCAN's first supercell. The median of those falls was 0.4 eV (17% of the gap), and the largest 1.9 eV. Counting unstable charges too, 27 of 424 states fell by over 0.1 eV. This record's values include no such further random structures.", "To scale any error here, 0.1 eV is 1.6% of this crystal's gap in HSE06. The tests and other runs of ours that the methods' notes cite mostly used earlier builds of the programs."], "on r²SCAN": ["Aligned by the mean electrostatic potential, HSE06's valence-band top lies 0.73 eV below r²SCAN's, and its conduction-band bottom 0.46 eV above r²SCAN's, whose gap is 4.90 eV with the supercell's settings. Unless it is said below, a deep level stays put while those edges move, so its depth changes by that edge's shift.", "With r²SCAN, VASP also relaxed the states that are stable or nearly so in a larger supercell, of 192 atoms whose images lie 14.3 Å apart, and corrected them likewise. That changed their energies by +0.03 eV at +2, −0.01 eV at +1, 0.00 eV at 0, −0.01 eV at −1, +0.04 eV at −2, +0.07 eV at −3 and +0.05 eV at −4. The results include those changes, while the structures and the relaxation that follows a capture are the first cell's. Any other charge takes the change of the nearest one that was repeated. Counting from the valence-band top, the first cell alone gave (+2/+1) at 2.36 eV; (+1/0) at 2.60 eV; (0/−1) at 3.91 eV; (−1/−2) at 5.13 eV; (−2/−3) at 5.24 eV; (−3/−4) at 5.45 eV.", "At a charge of +2, it has 7 O at 1.80 to 2.22 Å, where Hf had 7 O at 2.03 to 2.24 Å. At a charge of +1, with one unpaired electron and 88% of the atoms' spin on one Mo, it has 7 O at 1.92 to 2.23 Å, where Hf had 7 O at 2.03 to 2.24 Å. At a charge of 0, with two unpaired electrons and 91% of the atoms' spin on one Mo, it has 7 O at 2.04 to 2.28 Å, where Hf had 7 O at 2.03 to 2.24 Å. At a charge of −1, with three unpaired electrons and 90% of the atoms' spin on one Mo, it has 6 O at 2.07 to 2.32 Å, where Hf had 7 O at 2.03 to 2.24 Å (of which 1 O is now 2.68 Å away). At a charge of −2, with two unpaired electrons and 87% of the atoms' spin on one Mo, it has 6 O at 2.09 to 2.26 Å, where Hf had 7 O at 2.03 to 2.24 Å (of which 1 O is now 2.96 Å away), and lies 0.5 Å off the site.", "At a charge of +1 the defect can capture an electron from the conduction-band bottom, which frees 3.47 eV. The atoms then move, by 1.7 amu^½ Å in mass-weighted distance, and give 0.93 eV to phonons, so the emission peaks at 2.54 eV. Of that relaxation, 0.31 eV is the correction for the cell's size, mostly for the ions' polarisation beyond it. The motion and its forces are only those within the cell. By the forces that set off that motion, the phonons' mean energy is 77 meV, and so the Huang–Rhys factor is 12. That makes the band 0.63 eV wide at half its height in the cold, and 0.66 eV at 300 K. The two states' parabolas cross 1.7 eV up, which is the classical barrier to capture without light. Any error in HSE06's gap passes into these energies. Stiff modes rule the phonons' mean energy, so the Huang–Rhys factor is a lower bound. This isn't the light of a transition within Mo's own d or f shells, which wasn't calculated. The electron is taken from its band's edge, though by this method it first traps itself in this crystal, by 0.36 eV, which would lower the zero-phonon line by as much. In our tests of an earlier version of this method in GaN, emission peaks were 0.15 to 0.9 eV too low, or 4 to 26% of its gap.", "Where Mo has a partly filled d or f shell, its levels are less sure, since r²SCAN misplaces such a shell.", "O₂ is taken as no richer than at 1000 K and 1 bar, and all else is at 0 K. With the Fermi level less than 2.06 eV above the valence-band top, or less than 1.37 eV below the conduction-band bottom, its energy is below zero, so it would form until it had pushed the Fermi level back.", "The charges −2 and −3 are stable by 0.08 eV at most, which is within this method's error, so they may not all be stable. Its structure at a charge of −3 and −4 isn't described here, and may differ by bonds that are broken or made. HSE06 often makes so wide a gap too narrow, by a few tenths of an eV or, in the widest, by over 2 eV, so levels may lie further from one edge or both than is given, and one just inside the true gap may be missed. The edges' error also passes into the formation energies of charged states, and of those with a shallow or localised carrier.", "The chemical potentials rest on energies at 0 K in r²SCAN, by our DFT code, of the elements, the host and any competing phases, each relaxed within its symmetry and searched for lower magnetic states in small cells. Those phases were picked from lists of known and predicted crystals by earlier calculations and learned potentials' estimates, so one may have been missed. Unmeasured cells that seem to be only the host with a little of the guest weren't counted.", "The formation energy depends only on the difference between the two chemical potentials, and other pairs may give the same."], "on HSE06": ["Our DFT code then relaxed the perfect cell and seven of the defect's structures in HSE06, on the same lattice. The perfect cell's atoms moved by up to 0.01 Å, which gained 0.01 eV, and the defect's structures were given the same moves beforehand. The valence-band top and the gap of 6.09 eV are HSE06's by our DFT code for the crystal's own cell, whose atoms were relaxed likewise, but on a k-mesh and with its symmetry kept. That widened the gap by 0.01 eV.", "At each structure's end our DFT code searched for a lower electronic state, with the net spin free. The atoms were held in that search, so it can miss a state that is lower only once they have moved. For the states that count it found none more than 0.03 eV lower.", "With r²SCAN, VASP also relaxed the states that are stable or nearly so in a larger supercell, of 192 atoms whose images lie 14.3 Å apart, and corrected them likewise. That changed their energies by +0.03 eV at +2, −0.01 eV at +1, 0.00 eV at 0, −0.01 eV at −1, +0.04 eV at −2, +0.07 eV at −3 and +0.05 eV at −4. HSE06 wasn't run in that cell, and its energies at those charges are given the same changes. Any other charge takes the change of the nearest one that was repeated.", "Counting from the valence-band top, the study from r²SCAN's energies, in HSE06's gap of 6.08 eV on r²SCAN's structure, has (+2/+1) at 2.32 eV; (+1/0) at 2.61 eV; (0/−1) at 3.90 eV; (−1/−2) at 5.18 eV; (−2/−3) at 5.27 eV; (−3/−4) at 5.43 eV.", "At a charge of +2, it has 7 O at 1.77 to 2.20 Å, where Hf had 7 O at 2.03 to 2.24 Å. At a charge of +1, with one unpaired electron and 80% of the atoms' spin on one Mo, it has 7 O at 1.90 to 2.21 Å, where Hf had 7 O at 2.03 to 2.24 Å. At a charge of 0, with two unpaired electrons and 81% of the atoms' spin on one Mo, it has 7 O at 2.03 to 2.26 Å, where Hf had 7 O at 2.03 to 2.24 Å. At a charge of −1, with three unpaired electrons and 81% of the atoms' spin on one Mo, it has 6 O at 2.05 to 2.31 Å, where Hf had 7 O at 2.03 to 2.24 Å (of which 1 O is now 2.67 Å away). At a charge of −2, with two unpaired electrons and 80% of the atoms' spin on one Mo, it has 6 O at 2.08 to 2.25 Å, where Hf had 7 O at 2.03 to 2.24 Å (of which 1 O is now 2.95 Å away), and lies 0.5 Å off the site.", "The defect's own relaxation in HSE06 gained 0.05 eV at +2, 0.02 eV at +1, 0.03 eV at 0, 0.03 eV at −1, 0.02 eV at −2, 0.02 eV at −3 and 0.03 eV at −4.", "Of that relaxation, 0.32 eV is the correction for the cell's size, mostly for the ions' polarisation beyond it. The motion and its forces are only those within the cell. By the forces that set off that motion, the phonons' mean energy is 81 meV, and so the Huang–Rhys factor is 13. That makes the band 0.69 eV wide at half its height in the cold, and 0.72 eV at 300 K. The two states' parabolas cross 1.5 eV up, which is the classical barrier to capture without light. Any error in HSE06's gap passes into these energies. Stiff modes rule the phonons' mean energy, so the Huang–Rhys factor is a lower bound. This isn't the light of a transition within Mo's own d or f shells, which wasn't calculated. This hybrid's light, as it's calculated here, wasn't checked against measurement.", "Where Mo has a partly filled d or f shell, its levels are less sure, since its starting structures and spins come from semilocal functionals, and a hybrid too can misplace such a shell.", "The charges −2 and −3 are stable by 0.05 eV at most, which is within this method's error, so they may not all be stable. HSE06 often makes so wide a gap too narrow, by a few tenths of an eV or, in the widest, by over 2 eV, so levels may lie further from one edge or both than is given, and one just inside the true gap may be missed."], "on DD-RSH-CAM": ["Our DFT code then relaxed the perfect cell and seven of the defect's structures in DD-RSH-CAM, on the same lattice. The perfect cell's atoms moved by up to 0.01 Å, which gained 0.03 eV, and the defect's structures were given the same moves beforehand. The valence-band top and the gap of 7.12 eV are DD-RSH-CAM's by our DFT code for the crystal's own cell, whose atoms were relaxed likewise, but on a k-mesh and with its symmetry kept. That widened the gap by 0.03 eV. DD-RSH-CAM's share of exact exchange falls from 100% at short range to 21% at long range, which is the inverse of the crystal's electronic permittivity, and is half way between at 0.3 Å. Where a band edge is made of d levels whose shell isn't full, DD-RSH-CAM's gap can be far too wide: by 1 to 3 eV in the monoxides from MnO to NiO (Liu et al., 2020, J. Phys.: Condens. Matter 32, 015502). In our tests it is 0.7 eV too wide in TiO₂, whose shell is empty, and in LiCoO₂, whose cobalt has no moment, it is 6.5 eV where HSE06 gives 4.2.", "At each structure's end our DFT code searched for a lower electronic state, with the net spin free. The atoms were held in that search, so it can miss a state that is lower only once they have moved. For the states that count it found none more than 0.03 eV lower.", "With r²SCAN, VASP also relaxed the states that are stable or nearly so in a larger supercell, of 192 atoms whose images lie 14.3 Å apart, and corrected them likewise. That changed their energies by +0.03 eV at +2, −0.01 eV at +1, 0.00 eV at 0, −0.01 eV at −1, +0.04 eV at −2, +0.07 eV at −3 and +0.05 eV at −4. DD-RSH-CAM wasn't run in that cell, and its energies at those charges are given the same changes. Any other charge takes the change of the nearest one that was repeated.", "As the Fermi level rises through the gap, the defect's charge goes from +2 to +1, then 0, then −1, then −2, then −3, then −4. (+2/+1) lies 2.63 eV above the valence-band top and 4.49 eV below the conduction-band bottom. (+1/0) lies 2.96 eV above the valence-band top and 4.16 eV below the conduction-band bottom. (0/−1) lies 4.42 eV above the valence-band top and 2.70 eV below the conduction-band bottom. (−1/−2) lies 6.21 eV above the valence-band top and 0.91 eV below the conduction-band bottom. (−2/−3) lies 6.29 eV above the valence-band top and 0.84 eV below the conduction-band bottom. (−3/−4) lies 6.29 eV above the valence-band top and 0.83 eV below the conduction-band bottom.", "Counting from the valence-band top, the study from r²SCAN's energies, in HSE06's gap of 6.1 eV, has (+2/+1) at 2.32 eV; (+1/0) at 2.61 eV; (0/−1) at 3.90 eV; (−1/−2) at 5.18 eV; (−2/−3) at 5.27 eV; (−3/−4) at 5.43 eV. That puts (+2/+1) 3.77 eV, (+1/0) 3.47 eV, (0/−1) 2.18 eV, (−1/−2) 0.91 eV, (−2/−3) 0.81 eV and (−3/−4) 0.66 eV below HSE06's conduction-band bottom.", "At a charge of +2, it has 7 O at 1.76 to 2.22 Å, where Hf had 7 O at 2.03 to 2.25 Å. At a charge of +1, with one unpaired electron and 82% of the atoms' spin on one Mo, it has 7 O at 1.89 to 2.22 Å, where Hf had 7 O at 2.03 to 2.25 Å. At a charge of 0, with two unpaired electrons and 83% of the atoms' spin on one Mo, it has 7 O at 2.02 to 2.28 Å, where Hf had 7 O at 2.03 to 2.25 Å. At a charge of −1, with three unpaired electrons and 82% of the atoms' spin on one Mo, it has 6 O at 2.05 to 2.31 Å, where Hf had 7 O at 2.03 to 2.25 Å (of which 1 O is now 2.70 Å away). At a charge of −2, with two unpaired electrons and 81% of the atoms' spin on one Mo, it has 6 O at 2.08 to 2.25 Å, where Hf had 7 O at 2.03 to 2.25 Å (of which 1 O is now 2.96 Å away), and lies 0.4 Å off the site.", "The defect's own relaxation in DD-RSH-CAM gained 0.11 eV at +2, 0.04 eV at +1, 0.03 eV at 0, 0.02 eV at −1, 0.02 eV at −2, 0.02 eV at −3 and 0.03 eV at −4.", "At a charge of +1 the defect can capture an electron from the conduction-band bottom, which frees 4.16 eV. The atoms then move, by 1.8 amu^½ Å in mass-weighted distance, and give 1.08 eV to phonons, so the emission peaks at 3.08 eV. Of that relaxation, 0.33 eV is the correction for the cell's size, mostly for the ions' polarisation beyond it. The motion and its forces are only those within the cell. By the forces that set off that motion, the phonons' mean energy is 81 meV, and so the Huang–Rhys factor is 13. That makes the band 0.70 eV wide at half its height in the cold, and 0.73 eV at 300 K. The two states' parabolas cross 2.2 eV up, which is the classical barrier to capture without light. Any error in DD-RSH-CAM's gap passes into these energies. Stiff modes rule the phonons' mean energy, so the Huang–Rhys factor is a lower bound. This isn't the light of a transition within Mo's own d or f shells, which wasn't calculated. This hybrid's light, as it's calculated here, wasn't checked against measurement.", "Where Mo has a partly filled d or f shell, its levels are less sure, since its starting structures and spins come from semilocal functionals, and a hybrid too can misplace such a shell.", "The charges −2 and −3 are stable by 0.04 eV at most, which is within this method's error, so they may not all be stable."]}, "run_times": ["HSE06 single point, with a search for lower states, in our DFT code (96 atoms): 877 s on 8 vCPUs (AMD EPYC).", "HSE06 relaxation, with a search for lower states, in our DFT code (96 atoms): 593 s on 8 vCPUs (AMD EPYC).", "HSE06 band edges of the host in our DFT code (12 atoms): 23 s on 16 vCPUs (AMD EPYC).", "HSE06 relaxation of the host's own cell in our DFT code (12 atoms): 108 s on 8 vCPUs (Intel Xeon).", "HSE06 band edges of the host in our DFT code (12 atoms): 85 s on 8 vCPUs (Intel Xeon).", "HSE06 relaxation, with a search for lower states, in our DFT code, 7 runs (96 atoms): 24 to 43 s each on one H200.", "DD-RSH-CAM single point, with a search for lower states, in our DFT code (96 atoms): 1,168 s on 8 vCPUs (AMD EPYC).", "DD-RSH-CAM relaxation, with a search for lower states, in our DFT code (96 atoms): 1,048 s on 8 vCPUs (AMD EPYC).", "DD-RSH-CAM band edges of the host in our DFT code (12 atoms): 36 s on 16 vCPUs (AMD EPYC).", "DD-RSH-CAM relaxation of the host's own cell in our DFT code (12 atoms): 129 s on 8 vCPUs (AMD EPYC).", "DD-RSH-CAM band edges of the host in our DFT code (12 atoms): 186 s on 8 vCPUs (Intel Xeon).", "DD-RSH-CAM relaxation, with a search for lower states, in our DFT code, 7 runs (96 atoms): 38 to 65 s each on one H200.", "HSE06 single point, with a search for lower states, in our DFT code (96 atoms): 21 s on one H200.", "DD-RSH-CAM single point, with a search for lower states, in our DFT code (96 atoms): 34 s on one H200.", "HSE06 single point of a reference in our DFT code, 2 runs (1 to 2 atoms): 21 to 61 s each on 8 vCPUs (AMD EPYC).", "r²SCAN single point, with a search for lower states, in our DFT code, 8 runs (96 atoms): 94 to 266 s each on 8 vCPUs (AMD EPYC, Intel Xeon).", "r²SCAN single point of a reference in our DFT code, 2 runs (1 to 2 atoms): 4 to 7 s each on 8 vCPUs (AMD EPYC).", "G₀W₀ of the host in our DFT code (12 atoms): 14 s on 16 vCPUs (AMD EPYC).", "G₀W₀ of a doped supercell in our DFT code, 2 runs (96 atoms): 118 to 119 s each on 16 vCPUs (AMD EPYC)."]}